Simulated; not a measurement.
{"formula": "Dy3NiGaSe7", "space_group": "P6_3", "property": "band gap and magnetic moments under pressure", "method": {"name": "r²SCAN, from cells of slightly less and more volume with the shape and atoms relaxed, at 0 K", "program": "our DFT code", "known_error": "In our tests of r²SCAN on nine mostly stiff crystals without moments, the gap's dE/d ln V was on average 1.0 eV from the measured one and its dE/dP 7 meV per GPa, though a soft crystal's error per GPa can be many times that, and those tests say nothing of a magnet's slopes; none of those tests used our PAW files with 4f in the core."}, "notes": ["With 4f held in the core, the band edges are those of the other electrons, and the real crystal may have a 4f level between them.", "The remaining notes are on the crystal's structure and ground state.", "Dy is calculated as trivalent, with its 4f electrons held in the core, so their moment and levels are left out. Its PAW file is pslibrary's, regenerated with an added f projector that was set by agreement with VASP.", "r²SCAN can choose the wrong magnetic order, or give one to a crystal that really has none."], "caution": "The crystal's structure or ground state is in some doubt; see the notes after the results.", "structure": {"cell": {"a": 9.965, "c": 6.469}, "sites": [["Dy", "6c", 0.1597, 0.376, 0], ["Ni", "2a", 0, 0, 0.1676], ["Ga", "2b", "1/3", "2/3", 0.5761], ["Se", "2b", "1/3", "2/3", 0.2079], ["Se", "6c", 0.0841, 0.5631, 0.7327], ["Se", "6c", 0.1047, 0.235, 0.404]], "relaxed_in": "r²SCAN", "starting_structure": "a calculated one from the Materials Project"}, "values": {"gap_slope_with_pressure_meV_per_GPa": -27.2, "gap_slope_with_log_volume_eV": 1.57, "least_direct_gap_slope_with_log_volume_eV": 1.13, "log_moment_slope_with_log_volume": 0.15, "hydrostatic_bulk_modulus_GPa": 57.7}, "ground_state": {"method": "r²SCAN", "program": "our DFT code", "energy_above_hull_meV_per_atom": 26, "band_gap_eV": 1.27, "magnetic_order_without_4f_moments": "antiferromagnetic"}, "notes_on_the_results": {"notes": ["With 2% less and more volume (steps of 0.02 in ln V), and the shape and atoms relaxed, in the same magnetic order, the pressure changes by +1.21 and −1.10 GPa, which is a bulk modulus of 57.7 GPa. Each 1% of volume changes a by 0.36% and c by 0.28%.", "The r²SCAN gap changes by −31 meV when squeezed and by +32 meV when stretched, so dE/d ln V is 1.57 eV and dE/dP is −27.2 meV per GPa.", "The least direct gap changes by −22 meV when squeezed and by +23 meV when stretched, so its dE/d ln V is 1.13 eV and its dE/dP is −19.6 meV per GPa.", "The integral of the spin density's size, which is 0.16 μB per atom, changes by −0.30% when squeezed and by +0.29% when stretched, so d ln m/d ln V is 0.15.", "The remaining notes are on the crystal's structure and ground state.", "Without a U, the gap in r²SCAN of a compound with moments on an open d shell can be several times too narrow."]}, "run_times": {"this_property": ["Our DFT code, r²SCAN relaxation in a fixed cell, 7 runs (48 atoms, 40 k-points, spin-polarised): from 2.2 min (3 steps) to 8.0 min (4 steps) on 16 vCPUs, summing to 29 min.", "Our DFT code, r²SCAN single point with band energies, 3 runs (48 atoms, 40 k-points, bands at 43 k-points, spin-polarised): 3.1 to 7.5 min each on 16 vCPUs, summing to 17 min.", "Together these used 12 vCPU-hours."]}}